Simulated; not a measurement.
{"formula": "Sr3Pd3Ga8", "space_group": "C2/m", "property": "orbital make-up of the electronic states", "method": {"name": "r²SCAN, with Löwdin's projections of the states", "program": "our DFT code", "known_error": "In our tests on 61 crystals, our DFT code and VASP agreed within 0.05 eV on a centre and 1 point on a share nine times in ten, but another choice of orbitals often changes a share by 10 to 60% of itself, and typically moves a centre by 0.1 eV, or by 0.3 for an early metal's d and 0.7 for a metal's p."}, "notes": ["Our DFT code projects the states on free atoms' orbitals, made orthogonal by Löwdin's method, and our own script averages over energy, so counts and shares are approximate.", "A shell's centre is the mean energy of the middle 80% of its filled states, over all its element's atoms, and its marks are the means around their 10% and 90% points. Its count includes its share of the bonds, so a formally empty shell has one too.", "Energies are from the Fermi level, and states are counted down to −12 eV, or −17 for Ga 4s and Ga 4p. A shell may have gaps between its marks, so its centre is a mean and needn't be a level. Weight in a distant band can pull a mark far out, and the centre too.", "Densities of states are of both spins, and are converged to about 5%, except beside narrow peaks and in dips. Those at the Fermi level are averaged over about 0.1 eV, so beside a steep edge they take in its tail.", "The rest of the states lies in shells that aren't named, such as most elements' outer s, or in no orbital, as between the atoms. Most metals' empty p shells aren't projected on, so their neighbours' counts and shares take in part of that weight.", "The empty d shell of Sr is projected on for the shares, and not for the counts.", "The d shell of Sr is wide enough to take in part of the neighbours' states, so its weight at the Fermi level can be too high."], "structure": {"cell": {"a": 16.056, "b": 4.476, "c": 9.231, "beta": 123.2}, "sites": [["Sr", "2a", 0, 0, 0], ["Sr", "4i", 0.2923, 0, 0.3045], ["Pd", "2c", 0, 0, 0.5], ["Pd", "4i", 0.3373, 0, 0.9972], ["Ga", "4i", 0.1357, 0, 0.421], ["Ga", "4i", 0.1413, 0, 0.8483], ["Ga", "4i", 0.3454, 0, 0.7182], ["Ga", "4i", 0.4946, 0, 0.3157]], "relaxed_in": "r²SCAN", "starting_structure": "a calculated one from the Alexandria database"}, "values": {"filled_shells": {"Pd 4d": {"electrons_per_atom": 9.3, "centre_eV": -3.39, "lower_mark_eV": -4.7, "upper_mark_eV": -2.2}, "Ga 4s": {"electrons_per_atom": 1.2, "centre_eV": -6.26, "lower_mark_eV": -9.0, "upper_mark_eV": -1.9}, "Ga 4p": {"electrons_per_atom": 2.2, "centre_eV": -2.89, "lower_mark_eV": -7.1, "upper_mark_eV": -0.5}}, "states_at_the_fermi_level_per_eV_per_atom": 0.31, "mean_states_per_eV_per_atom_in_ranges_from_the_fermi_level": {"−1.5 to 0 eV": 0.41, "−0.3 to 0 eV": 0.3, "0 to 0.3 eV": 0.36, "0 to 1.5 eV": 0.38}, "shares_at_the_fermi_level_percent": {"Ga 4p": 54, "Sr 4d": 20, "Pd 4d": 12, "Ga 4s": 9, "the rest": 6}, "states_at_the_fermi_level_per_eV_per_atom_of_its_element": {"Sr 4d": 0.29, "Pd 4d": 0.17, "Ga 4s": 0.048, "Ga 4p": 0.29}}, "ground_state": {"method": "r²SCAN", "program": "our DFT code", "energy_above_hull_meV_per_atom": 92, "magnetic_order": "none"}, "notes_on_the_results": {"notes": ["Within 1.5 eV of the Fermi level the density of states, per eV and atom and averaged over about 0.1 eV, is highest (0.54) at −1.20 eV. Within 1.5 eV of the Fermi level it is lowest (0.29) at −0.15 eV."]}, "run_times": {"this_property": ["Our DFT code, r²SCAN single point with density of states, 2 runs (14 atoms, 9×9×9 k-mesh, 16×16×16 k-mesh for the density of states): 11 to 14 min each on 16 vCPUs (Intel Xeon).", "Of these, the runs added for the analysis of the shells (methods run: r²SCAN) used 3.8 vCPU-hours.", "Of these, the runs added for the analysis of the Fermi level (methods run: r²SCAN) used 2.9 vCPU-hours.", "A calculation may also rest on runs that weren't added for it."]}}